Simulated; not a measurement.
{"formula": "Sr3Sn2Bi4", "space_group": "C2/c", "property": "electric field gradients and quadrupole couplings", "method": {"name": "r²SCAN+rVV10", "program": "dft", "known_error": "In our tests on 74 crystals, 83 quadrupole couplings of various elements lay typically 10% from the measured ones, and within 25% four times in five, though small ones can be far off."}, "notes": ["The gradients are for atoms at rest. Vzz is the tensor's principal value of largest size. A coupling is the size of eQVzz/h, for the isotope's tabulated quadrupole moment Q (Stone, IAEA, INDC(NDS)-0833, 2021, and for Bi arXiv:2503.19488). A site's number counts its element's sites in the structure's order. The gradients are calculated with harder PAW data than usual, which can change the gradients at elements other than Bi by about a tenth.", "Spin–orbit coupling is left out, which can move the gradients at and beside Sn and Bi. In our tests it moved some heavy elements' by next to nothing, and Bi's in Bi₂Se₃ by over half."], "caution": "Some of these results are doubtful; see the notes after them.", "structure": {"cell": {"a": 13.565, "b": 10.824, "c": 9.29, "beta": 108.29}, "sites": [["Sr", "4e", 0, 0.0676, 0.25], ["Sr", "8f", 0.1638, 0.3488, 0.6224], ["Sn", "8f", 0.1405, 0.2125, 0.9639], ["Bi", "8f", 0.107, 0.3645, 0.2174], ["Bi", "8f", 0.1725, 0.0409, 0.5902]], "relaxed_in": "r²SCAN+rVV10", "starting_structure": "a calculated one from the Alexandria database"}, "values": {"sites": {"Sr1": {"Vzz_1e21_V_per_m2": 3.01, "asymmetry": 0.68, "isotope": "87Sr", "quadrupole_coupling_size_MHz": 22.2, "highest_NQR_line_MHz": 3.56}, "Sr2": {"Vzz_1e21_V_per_m2": -3.23, "asymmetry": 0.47, "isotope": "87Sr", "quadrupole_coupling_size_MHz": 23.8, "highest_NQR_line_MHz": 3.9}, "Sn": {"Vzz_1e21_V_per_m2": 11.2, "asymmetry": 0.97}, "Bi1": {"Vzz_1e21_V_per_m2": -89.1, "asymmetry": 0.73, "Vzz_axis": "at 88° to its shortest bond (to Sn)", "isotope": "209Bi", "quadrupole_coupling_size_MHz": 909, "highest_NQR_line_MHz": 145}, "Bi2": {"Vzz_1e21_V_per_m2": -63.7, "asymmetry": 0.87, "Vzz_axis": "at 87° to its shortest bond (to Sn)", "isotope": "209Bi", "quadrupole_coupling_size_MHz": 650, "highest_NQR_line_MHz": 101}}}, "ground_state": {"method": "r²SCAN+rVV10", "program": "dft", "energy_above_hull_meV_per_atom": 82, "magnetic_order": "none"}, "notes_on_the_results": {"notes": ["By Löwdin's projections, Bi1's p orbital along the axis of Vzz holds 1.45 electrons, and the two across it 0.99 each on average; Bi2's p orbital along the axis of Vzz holds 1.42 electrons, and the two across it 1.10 each on average. These counts move charge from anions to cations, so they compare only between sites with like neighbours, and to about 0.03 electron. In our tests such counts followed large changes of a gradient, but not always those of about 10%.", "At Sr1, Sr2 and Sn, a coarser mesh of k-points may change the gradient by up to a quarter, or by 0.04 × 10²¹ V/m² where it is small.", "Where the asymmetry is near 1, Vzz's sign and axis say little.", "The remaining notes are on the crystal's structure and ground state.", "Spin–orbit coupling takes the ground state's density of states at the Fermi level from 0.11 to 0.09 per eV per atom."]}, "run_times": {"this_property": ["r²SCAN+rVV10 single point with electric field gradients, 2 runs (18 atoms, 800 eV cutoff): 2.1 min (144 k-points) and 4.2 min (288 k-points) on 16 vCPUs (Intel Xeon).", "r²SCAN+rVV10 single point (18 atoms, 144 k-points): 66 s on 16 vCPUs (Intel Xeon).", "Together these used 2.0 vCPU-hours."]}}